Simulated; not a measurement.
{"material": "amorphous LaAlO₃", "defect": "Ti in place of La", "method": "These results are calculated by density functional theory, in the hybrid HSE06 unless a key names another functional. The film is modelled by 6 periodic cells, with no surface, which were chosen from 8 for a low energy and a wide gap. First the learned potential PET-MAD-S 1.6 quenched them from the melt at about 60 K/ps, with springs to keep hot anions from pairing. r²SCAN then aged each by keeping whichever of over 100 local disturbances lowered it, and r²SCAN+rVV10 relaxed it to zero stress. Plain r²SCAN then relaxed its atoms once more. Each site is a random La atom of a cell. The film only relaxes about the defect, and isn't melted or annealed with it, so an impurity that was there during growth may be bonded otherwise. Our plane-wave PAW DFT code relaxed each charge at fixed volume and spin, first in r²SCAN (500 eV) from distorted starts and from the neighbouring charges' structures, and then in HSE06 (450 eV) from the best of those, at the k-point (¼, ¼, ¼), with Γ too for the band edges. Spin–orbit coupling and zero-point motion are left out. Charged cells have Kumagai and Oba's correction, and vertical levels that of Gake et al., both in our own code, with the film's dielectric constants from perturbation theory in r²SCAN, at Γ in one to three of its cells.", "known_error": "In our tests, mostly on vacancies, H and main-group guests in oxides and nitrides, a site's thermodynamic level in HSE06 moved by 0.05 eV in VASP at the same structures (root mean square), by 0.2 in a cell four times as large, and by 0.2 with 60% more starts, which moved a mean of six sites by 0.1. Most hardly moved, and a few by 1 eV or more. Those starts moved HSE06's vertical levels by 0.4 eV, and formation energies in both HSE06 and r²SCAN by 0.2, apart from two sites in Si₃N₄. Where we compared them, HSE06's gaps of such cells lay from about 1.5 eV under measured ones (SiO₂ and AlN) to about 1 over (Nb₂O₅), so whether a level near an edge is in a real film's gap isn't settled.", "check_against_measurements": "In HSE06, eleven vertical levels in amorphous oxides were 0.9 eV from measured absorption, photoemission and detrapping energies (root mean square), which misses our bar of 0.6, though an absorption also has the attraction that these leave out. The error in a change was 1.2 eV, against 2.1 for predicting none. HSE06's thermodynamic levels in two silicate glasses failed against redox potentials in melts: under 80% of pairs were in order, and changes were worse than predicting none. A melt compensates each charge and these cells don't, and the errors follow the defect's charge, by about 1 eV for each unit.", "definitions": "A level is the Fermi level at which two relaxed charges are equal in energy, whatever barrier lies between them. A vertical level keeps the atoms of its first charge, and has no attraction between electron and hole. Each method's edges are its own highest filled and lowest empty levels of the same cell with nothing added. They can be tail states, and they and the film's own traps can lie on the miscoordinated atoms that a fast quench leaves. U is the level at which a charge gains an electron less that at which it loses one. It is given only at sites where every carrier is on or beside the defect, and the spin on the Ti changes in both steps with no bond between anions made or broken, so its mean needn't be the difference of the mean levels. A carrier counts as spread if under about half of it lies in a sphere of 15 atoms' volume. So small a cell can't hold a shallow, hydrogen-like state. A state with no unpaired electron is spin-restricted. Each method has its own state of each charge, which is the lowest that it found, except that one with a spread carrier has to be 0.7 eV lower to count, and one with a carrier trapped elsewhere 0.5 eV. Charges that weren't tried can be lower, as the film itself can trap further carriers. A bond is any contact within 0.45 Å of the covalent radii's sum that no third atom bridges at over 80°. Formation energies have the Fermi level at the method's own valence edge, and exchange atoms with ω-Ti and double hcp La. They leave out what the glass itself gained, where undoing the defect shows a gain. If the Ti held all the change, its formal valence would be the charge plus 3.", "charges_tried": ["+1", "0", "−1"], "sites": 6, "levels": [{"charges": "+1/0", "above_valence_edge_in_hse06_ev": {"mean": 3.56, "standard_deviation": 0.1, "sites": 6}, "below_conduction_edge_in_hse06_ev": {"mean": 1.7, "standard_deviation": 0.13, "sites": 6}, "above_valence_edge_by_site_in_hse06_ev": [3.57, 3.66, 3.58, 3.47, 3.43, 3.66], "above_valence_edge_in_r2scan_ev": {"mean": 3.05, "standard_deviation": 0.1, "sites": 6}}, {"charges": "0/−1", "above_valence_edge_in_hse06_ev": {"mean": 4.71, "standard_deviation": 0.1, "sites": 6}, "below_conduction_edge_in_hse06_ev": {"mean": 0.56, "standard_deviation": 0.08, "sites": 6}, "above_valence_edge_by_site_in_hse06_ev": [4.68, 4.72, 4.86, 4.72, 4.55, 4.7], "above_valence_edge_in_r2scan_ev": {"mean": 3.91, "standard_deviation": 0.05, "sites": 6}}], "vertical_levels": [{"from_charge": "+1", "to_charge": "0", "above_valence_edge_in_hse06_ev": {"mean": 5.11, "standard_deviation": 0.14, "sites": 6}, "below_conduction_edge_in_hse06_ev": {"mean": 0.16, "standard_deviation": 0.13, "sites": 6}, "above_valence_edge_by_site_in_hse06_ev": [4.99, 5.11, 4.96, 5.32, 5.08, 5.19]}, {"from_charge": "0", "to_charge": "+1", "above_valence_edge_in_hse06_ev": {"mean": 2.01, "standard_deviation": 0.16, "sites": 6}, "below_conduction_edge_in_hse06_ev": {"mean": 3.25, "standard_deviation": 0.2, "sites": 6}, "above_valence_edge_by_site_in_hse06_ev": [2.11, 2.15, 2.06, 1.75, 1.87, 2.13]}, {"from_charge": "−1", "to_charge": "0", "above_valence_edge_in_hse06_ev": {"mean": 3.26, "standard_deviation": 0.13, "sites": 6}, "below_conduction_edge_in_hse06_ev": {"mean": 2.0, "standard_deviation": 0.11, "sites": 6}, "above_valence_edge_by_site_in_hse06_ev": [3.29, 3.4, 3.38, 3.24, 3.06, 3.2]}], "u_by_charge_in_hse06_ev": {"0": {"mean": 1.14, "standard_deviation": 0.1, "sites": 6}}, "states_in_hse06": [{"charge": "+1", "sites_where_it_is_the_lowest_of_the_charges_tried_somewhere_in_the_gap": 6, "sites_by_unpaired_electrons": {"0": 6}, "bonds_of_the_added_Ti": {"O": {"mean_number": 5.2, "mean_length_angstrom": 1.97}}, "formation_energy_in_r2scan_ev": {"mean": -0.86, "standard_deviation": 0.53, "sites": 6}}, {"charge": "0", "sites_by_where_its_carriers_lie": {"on or beside the defect": 6}, "sites_where_it_is_the_lowest_of_the_charges_tried_somewhere_in_the_gap": 6, "sites_by_unpaired_electrons": {"1": 6}, "sites_by_element_with_most_spin": {"Ti": 6}, "spin_on_the_added_Ti_where_the_state_has_unpaired_electrons": {"mean": 0.88, "standard_deviation": 0.01, "sites": 6}, "bonds_of_the_added_Ti": {"O": {"mean_number": 4.7, "mean_length_angstrom": 2.02}}, "formation_energy_in_r2scan_ev": {"mean": 2.19, "standard_deviation": 0.5, "sites": 6}}, {"charge": "−1", "sites_by_where_its_carriers_lie": {"on or beside the defect": 6}, "sites_where_it_is_the_lowest_of_the_charges_tried_somewhere_in_the_gap": 6, "sites_by_unpaired_electrons": {"2": 5, "0": 1}, "sites_by_element_with_most_spin": {"Ti": 5}, "spin_on_the_added_Ti_where_the_state_has_unpaired_electrons": {"mean": 1.59, "standard_deviation": 0.05, "sites": 5}, "bonds_of_the_added_Ti": {"O": {"mean_number": 4.7, "mean_length_angstrom": 2.14}}, "formation_energy_in_r2scan_ev": {"mean": 6.1, "standard_deviation": 0.47, "sites": 6}}], "film": {"cells": 6, "atoms_in_a_cell": {"Al": 21, "La": 21, "O": 63}, "atoms_of_all_its_cells_by_number_of_bonds_in_r2scan": {"Al": {"4": 109, "5": 17}, "La": {"5": 3, "6": 33, "7": 62, "8": 23, "9": 5}, "O": {"3": 127, "4": 239, "5": 12}}, "density_in_r2scan_rvv10_g_per_cm3": 4.96, "static_dielectric_constant_in_r2scan": 16.1, "electronic_dielectric_constant_in_r2scan": 3.51, "gap_in_hse06_ev": 5.27, "gap_in_r2scan_ev": 4.18, "cells_found_to_trap_one_hole_stably_with_nothing_added_in_hse06": "6 of 6", "level_of_that_hole_above_valence_edge_in_hse06_ev": {"mean": 0.91, "standard_deviation": 0.12, "sites": 6}, "cells_found_to_trap_one_electron_stably_with_nothing_added_in_hse06": "6 of 6", "level_of_that_electron_above_valence_edge_in_hse06_ev": {"mean": 4.81, "standard_deviation": 0.15, "sites": 6}}, "run_times": ["a batch of r²SCAN relaxations in our DFT code, 87 runs (105 atoms): 17 to 1,475 s each on 16 vCPUs (AMD EPYC, Intel Xeon).", "a batch of r²SCAN single points in our DFT code, 6 runs (105 atoms): 11 to 14 s each on 16 vCPUs (AMD EPYC).", "a batch of HSE06 relaxations in our DFT code, 31 runs (105 atoms): 104 to 1,670 s each on 16 vCPUs (AMD EPYC).", "a batch of HSE06 single points in our DFT code, 12 runs (105 atoms): 31 to 1,350 s each on 16 vCPUs (AMD EPYC)."]}